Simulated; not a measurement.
{"formula": "Co2N", "space_group": "Pnnm", "property": "electric field gradients and quadrupole couplings", "method": {"name": "r²SCAN", "program": "dft", "known_error": "In our tests on 74 crystals, none a known magnet or with a U, 83 quadrupole couplings lay typically 10% from the measured ones, but small ones can be far off, and in four salts with nearly degenerate d orbitals Fe's Mössbauer splittings were mostly 1.6 to 3 times too large."}, "notes": ["The gradients are for atoms at rest. Vzz is the tensor's principal value of largest size. A coupling is the size of eQVzz/h, for the isotope's tabulated quadrupole moment Q (Stone, IAEA, INDC(NDS)-0833, 2021).", "The gradients are those of the magnetic state, whose order, uneven filling of the orbitals or slight distortion can give a site a gradient or an asymmetry that the structure's symmetry forbids. Where it makes a site's atoms differ, the largest is given. An NQR line leaves out the hyperfine field of that order, which would split it.", "The remaining notes are on the crystal's structure and ground state.", "r²SCAN can give a metal moments that are too large, or that the real one lacks, and can choose the wrong order.", "r²SCAN puts the magnetic metals Cr, Fe and Co too low in energy beside many of their compounds, so this crystal's energy above the hull may be too high."], "caution": "Some of these results are doubtful; see the notes after them.", "structure": {"cell": {"a": 4.297, "b": 4.576, "c": 2.796}, "sites": [["Co", "4g", 0.2603, 0.3274, 0], ["N", "2a", 0, 0, 0]], "relaxed_in": "r²SCAN", "starting_structure": "a measured one from the Crystallography Open Database"}, "values": {"sites": {"Co": {"Vzz_1e21_V_per_m2": -4.61, "asymmetry": 0.56, "Vzz_axis": "at 81° to its shortest bond (to N)", "isotope": "59Co", "quadrupole_coupling_size_MHz": 46.9, "highest_NQR_line_MHz": 9.71}, "N": {"Vzz_1e21_V_per_m2": 0.6, "asymmetry": 0.37, "isotope": "14N", "quadrupole_coupling_size_MHz": 0.297, "highest_NQR_line_MHz": 0.25}}}, "ground_state": {"method": "r²SCAN", "program": "dft", "energy_above_hull_meV_per_atom": 197, "magnetic_order": "antiferromagnetic"}, "notes_on_the_results": {"notes": ["By Löwdin's projections, Co's d orbitals hold 7.78 electrons, and dxy + dx²−y² − (dxz + dyz)/2 − dz² is −0.41, with z along the axis of Vzz. These counts move charge from anions to cations, so they compare only between sites with like neighbours, and to about 0.03 electron. A positive imbalance makes Vzz more positive, but uneven p orbitals, which aren't counted, often outweigh it.", "At N, a coarser mesh of k-points may change the gradient by up to a quarter, or by 0.04 × 10²¹ V/m² where it is small.", "The remaining notes are on the crystal's structure and ground state.", "In its magnetic order, a distortion shifts atoms by up to 0.01 Å, which is averaged out in the structure that is given."]}, "run_times": {"this_property": ["r²SCAN single point with electric field gradients, 2 runs (12 atoms, spin-polarised): 25 s (768 k-points) and 86 s (1,920 k-points) on 16 vCPUs (AMD EPYC).", "r²SCAN single point (12 atoms, 864 k-points, spin-polarised): 59 s on 16 vCPUs (Intel Xeon).", "Together these used 45 vCPU-minutes."]}}